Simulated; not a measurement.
{"formula": "K3NpSn2Te6", "space_group": "C2/m", "property": "magnetic ground state among collinear orders", "method": {"name": "r²SCAN+rVV10", "program": "dft", "known_error": "On compounds of Ce, Yb and the actinides in our tests, it told rightly whether a magnet has a net moment or is an antiferromagnet in 29 of 41, and gave moments to 30 of 43 that have no magnetic order."}, "notes": ["The moments are spins alone, and a site's is that within a sphere whose radius is about 0.4 of its atom's shortest bond.", "A label such as Te1 counts that element's sites, in the structure's order.", "The values with spin–orbit coupling rest on a further run, with no atom moved and the spins started along c. All the others leave it out. A small change in an actinide's spin doesn't show that the coupling matters little.", "A partly filled 5f shell has several states in r²SCAN, and a calculation can end in one that is up to 0.1 eV per atom above the lowest, with another gap and another ranking of the magnetic orders. In our tests, r²SCAN's volumes for metals with moments on uranium, plutonium or americium ran from 6% too small to 15% too large.", "The moments on neptunium are the spins alone, without the orbital moment, which opposes the spin and is usually as large or larger. The real moments on neptunium, and their order, may be quite different, and in many such metals they vanish.", "r²SCAN+rVV10 can give a metal moments that are too large, or that the real one lacks, and can choose the wrong order."], "caution": "Some of these results are doubtful; see the notes after them.", "structure": {"cell": {"a": 7.843, "b": 13.582, "c": 8.447, "beta": 108}, "sites": [["K", "2a", 0, 0, 0], ["K", "4g", 0, 0.3294, 0], ["Np", "2d", 0, 0.5, 0.5], ["Sn", "4h", 0, 0.1659, 0.5], ["Te", "4i", 0.2442, 0, 0.7092], ["Te", "8j", 0.2321, 0.337, 0.7078]], "relaxed_in": "r²SCAN+rVV10", "starting_structure": "a calculated one from the Alexandria database"}, "values": {"magnetic_order": "antiferromagnetic", "kind_of_order_is_decided_in_this_method": true, "net_moment_μB_per_formula_unit": 0.0, "site_moments_μB": {"Np": [3.31, -3.31], "Te1": [0.06, -0.06], "Te2": [0.07, -0.07]}, "with_spin_orbit": {"sizes_of_spin_moments_μB": {"Np": 3.13}}, "without_it_on_the_same_k_points": {"sizes_of_spin_moments_μB": {"Np": 3.32}}, "list_of_orders": [{"order": "the ground state's order (spins opposed in all of the Np–Np pairs at 7.84 Å and all at 8.45 Å)", "energy_meV_per_magnetic_atom": -18.5}, {"order": "spins opposed in all of the Np–Np pairs at 7.84 Å and none at 8.45 Å", "energy_meV_per_magnetic_atom": -11.7}, {"order": "spins opposed in half of the Np–Np pairs at 7.84 Å and all at 8.45 Å", "energy_meV_per_magnetic_atom": -10.2}, {"order": "spins opposed in half of the Np–Np pairs at 7.84 Å and none at 8.45 Å", "energy_meV_per_magnetic_atom": -8.5}, {"order": "parallel spins", "energy_meV_per_magnetic_atom": 0}]}, "ground_state": {"method": "r²SCAN+rVV10", "program": "dft", "energy_above_hull_meV_per_atom": 43}, "notes_on_the_results": {"notes": ["By their coarse meshes of k-points, the list's energies can be several meV off.", "Spins are opposed in 2/3 of the Np–Np pairs at 7.84 Å and in all at 8.45 Å. With its spins parallel, the net moment is 2.82 μB per formula unit, which counts the spin outside the spheres too.", "This is the lowest state found from six collinear starts. The list's distances and energies, per Np, are from rougher runs with fewer k-points, on the structure relaxed from parallel spins. With the full k-points, and relaxed only where that promised a gain, this state lies 9.6 meV per Np below parallel spins. Relaxing this order promised next to no gain, so its structure is the one to which the parallel start relaxed. The list leaves out further states, from −0.8 up.", "The ground state's Fermi level lies about 0.3 eV below a gap of about 0.3 eV, with 2 holes between them for every 24 atoms. DFT can miss strong correlation in the 5f bands of neptunium, so the real states at the Fermi level may be quite different."]}}